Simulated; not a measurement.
{"formula": "Tl3Ce2SnS6", "space_group": "C2/m", "property": "magnetic ground state among collinear orders", "method": {"name": "r²SCAN+rVV10", "program": "dft", "known_error": "On compounds of Ce, Yb and the actinides in our tests, it told rightly whether a magnet has a net moment or is an antiferromagnet in 29 of 41, and gave moments to 30 of 43 that have no magnetic order. Its competing phases and elements may have used any of our builds. Put on one zero, their energies agreed within 0.13 meV per atom in nine of ten, but about one magnetic run in fifty ended in another state."}, "notes": ["The moments are spins alone, and a site's is that within a sphere whose radius is about 0.4 of its atom's shortest bond.", "The values with spin–orbit coupling rest on a further run, with no atom moved and the spins started along c. All the others leave it out.", "r²SCAN leaves the 4f electron of trivalent Ce at the Fermi level, which can make an insulator a metal. A partly filled 4f shell has several states in r²SCAN, and a calculation can end in one that is up to 0.1 eV per atom above the lowest.", "r²SCAN+rVV10 can give a metal moments that are too large, or that the real one lacks, and can choose the wrong order.", "The moment on Ce is the spin alone, without the orbital moment, which opposes the spin and is usually larger."], "caution": "Some of these results are doubtful; see the notes after them.", "values": {"magnetic_order": "antiferromagnetic", "kind_of_order_is_decided_in_this_method": false, "net_moment_μB_per_formula_unit": 0.0, "site_moments_μB": {"Ce": [0.57, -0.57]}, "with_spin_orbit": {"sizes_of_spin_moments_μB": {"Ce": 0.55}}, "without_it_on_the_same_k_points": {"sizes_of_spin_moments_μB": {"Ce": 0.57}}, "list_of_orders": [{"order": "the ground state's order (spins opposed in 1/3 of the Ce–Ce pairs at 4.14 Å and all at 7.69 Å)", "energy_meV_per_magnetic_atom": -52}, {"order": "spins opposed in 2/3 of the Ce–Ce pairs at 4.14 Å and all at 7.69 Å", "energy_meV_per_magnetic_atom": -51}, {"order": "parallel spins", "energy_meV_per_magnetic_atom": 0}, {"order": "spins opposed in 1/3 of the Ce–Ce pairs at 4.14 Å and none at 7.69 Å", "energy_meV_per_magnetic_atom": 1.2}, {"order": "spins opposed in all of the Ce–Ce pairs at 4.14 Å and none at 7.69 Å", "energy_meV_per_magnetic_atom": 3.8}]}, "structure": {"cell": {"a": 7.184, "b": 12.413, "c": 7.685, "beta": 107.98}, "sites": [["Tl", "2a", 0, 0, 0], ["Tl", "4g", 0, 0.3377, 0], ["Ce", "4h", 0, 0.1671, 0.5], ["Sn", "2d", 0, 0.5, 0.5], ["S", "4i", 0.222, 0, 0.7013], ["S", "8j", 0.2416, 0.3273, 0.7068]], "relaxed_in": "r²SCAN+rVV10", "starting_structure": "a calculated one from the Alexandria database"}, "ground_state": {"method": "r²SCAN+rVV10", "program": "dft", "energy_above_hull_meV_per_atom": 16}, "notes_on_the_results": {"notes": ["By their coarse meshes of k-points, the list's energies can be several meV off.", "The magnetic order is undecided, since the states that were compared may fill their orbitals differently. The values are for the one that ends lowest. Spins are opposed in 1/3 of the Ce–Ce pairs at 4.14 Å. The spins form (1 1 −1) layers 1.8 to 3.6 Å apart, two up and two down.", "This is the lowest state found from 13 collinear starts. The list's distances and energies, per Ce, are from rougher runs with fewer k-points, on the structure relaxed from parallel spins. With the full k-points, and relaxed only where that promised a gain, this state lies 52 meV per Ce below parallel spins. Relaxing this order promised next to no gain, so its structure is the one to which the parallel start relaxed. The list leaves out further states, from +2.3 up.", "In our runs on such 4f spins, the parallel order and the best opposed one mostly lie within a few meV, so a difference this large probably comes from another filling of the 4f orbitals. So the order is in doubt.", "The ground state's Fermi level lies less than 0.1 eV below a gap of about 0.6 eV, with 2 holes between them for every 24 atoms."]}}